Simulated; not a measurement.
{"formula": "Cs2PtH4", "space_group": "P4_2/mnm", "property": "lattice thermal conductivity", "of": {"temperature_K": 600}, "method": {"name": "the phonons' Boltzmann equation with three-phonon, four-phonon and isotope scattering, and wave-like tunnelling between branches, on forces from r²SCAN", "program": "The DFT code, phono3py 4.13 and FourPhonon 1.3, with our own scripts for the force constants", "known_error": "In our tests near 300 K, some in PBEsol, crystals that were too anharmonic for this method or had imaginary modes came out at 0.3 to 4 times the measured value."}, "notes": ["The crystal is taken as perfectly ordered, and any mixing of its elements on one kind of site, as in a solid solution, would usually lower the conductivity, and greatly if their masses differ widely.", "Wavevectors q are in the reciprocal axes of the conventional cell.", "The values leave out spin–orbit coupling.", "The remaining notes are on the crystal's structure and ground state.", "The gap in r²SCAN is typically 20 to 30% too narrow, by our tests.", "With spin–orbit coupling a gap in r²SCAN is usually too narrow, so it needn't be nearer the real one than the gap without."], "caution": "Some of these results are doubtful; see the notes after them.", "values": {"conductivity_W_per_m_K": null}, "structure": {"cell": {"a": 6.195, "c": 8.779}, "sites": [["Cs", "4d", 0, 0.5, 0.25], ["Pt", "2a", 0, 0, 0], ["H", "4e", 0, 0, 0.1878], ["H", "4f", 0.1883, 0.1883, 0]], "relaxed_in": "r²SCAN", "starting_structure": "a calculated one from the Materials Project"}, "ground_state": {"method": "r²SCAN", "program": "dft", "energy_above_hull_meV_per_atom": 0, "magnetic_order": "none"}, "notes_on_the_results": {"notes": ["The conductivity isn't settled, since in displacements as large as thermal motion's at 600 K the cubic forces are 32.3% of the harmonic ones, and we trust force constants of the lattice at rest only up to 30%. The fitted force constants give no imaginary phonon.", "Its phonons' widths are on average 39.8% of their frequencies, counting none as over 100%, where we trust this perturbation theory only up to 8%. Without four-phonon scattering, whose calculated rates are unsure once they are so high, the mean width would be 9.0%. The solution itself came to 1.53 W/(m K), as a mean over directions. That and the figures below may be far off, and count as no values. In our tests, crystals that were too anharmonic mostly came out at 0.4 to 0.9 times their measured conductivities, but CuI at 4 times. The force constants were fitted to the forces in 72 randomly displaced supercells, with Born charges found by perturbation theory with r²SCAN.", "By direction, the solution came to 1.31 W/(m K) in the plane of a and b, and 1.97 along c.", "The heat capacity is 1.34 MJ/(m³ K). In displacements as large as classical thermal motion's, the cubic forces are 32% of the harmonic ones. The strongest bonds set that figure, which says little of a loosely held atom. Over all the modes, most of which carry little heat, the phonons' widths are on average 39.8% of their frequencies, and would be 9.0% without four-phonon scattering. Four-phonon collisions make 29% of the scattering of those that carry the heat.", "Half of the heat is carried by phonons below 25 cm⁻¹, and nine tenths below 55, in a spectrum that reaches 2066 and whose widest gap runs from 858 to 1636. Half is carried by free paths of over 5.7 nm, in modes that hold 1.8% of the heat capacity. Half is carried by phonons that are faster than 1.1 km/s, and half by those that live longer than 4.7 ps. These medians follow whichever modes still carry the heat, so more scattering can raise them.", "By frequency, in steps of 10 cm⁻¹ from zero, the shares of the heat are 15, 25, 24, 15, 6, 8 and 3%, with 4% above 70. By branch, counted from the lowest at each wavevector, the first 6 carry 24, 24, 23, 6, 3 and 1%, and the other 36 together 20%.", "These are the 8 modes with the largest shares of the heat on this mesh of 567 wavevectors, each with its number of equivalent wavevectors, its frequency, speed and lifetime, and their joint share: branch 2 at q = (1/9, 0, 0), ×4, 7 cm⁻¹, 1.1 km/s, 120 ps, 6.5%; branch 1 at q = (1/9, 0, 1/7), ×8, 8 cm⁻¹, 1.0 km/s, 37 ps, 2.9%; branch 3 at q = (1/9, 1/9, 1/7), ×8, 21 cm⁻¹, 2.0 km/s, 8.4 ps, 2.3%; branch 3 at q = (0, 0, 1/7), ×2, 11 cm⁻¹, 2.0 km/s, 30 ps, 2.3%; branch 3 at q = (1/9, 1/9, 0), ×4, 19 cm⁻¹, 2.2 km/s, 12 ps, 2.1%; branch 3 at q = (1/9, 0, 0), ×4, 13 cm⁻¹, 2.2 km/s, 9.5 ps, 2.1%; branch 3 at q = (2/9, 1/9, 1/7), ×16, 31 cm⁻¹, 2.0 km/s, 4.4 ps, 2.0%; branch 3 at q = (1/9, 0, 1/7), ×8, 17 cm⁻¹, 2.1 km/s, 6.2 ps, 1.9%. The modes nearest Γ also stand for the longer waves that the mesh misses, so their shares, and those of the lowest frequencies, depend on the mesh. The four-phonon rates are sampled at random, so the lifetime and share of a mode that is scattered mostly that way can be far off.", "It would be 17% higher without four-phonon scattering, the same with one isotope of each element, and 1% lower by relaxation times, which treat every collision as resisting the flow. Tunnelling between modes gives 75% of it, or 1.2 W/(m K), which is left out of the shares of the heat above. Our own correction for the longest sound waves, which phono3py's mesh samples poorly, gives 3% of the conductivity. In grains of 100 nm, whose walls scatter every phonon, it is 1.47 W/(m K), or 96% as much. That includes 1.2 W/(m K) of tunnelling, which was calculated again with the walls' scattering added to the modes' widths. Of the heat in those grains, tunnelling aside, half is carried below 26 cm⁻¹ and nine tenths below 58, and the lowest three branches carry 66%. With tunnelling, the conductivity within such a grain is 1.25 W/(m K) along a, 1.25 along b and 1.93 along c. Tunnelling isn't calculated again for the mean values without four-phonon scattering and with one isotope of each element, but is held at 1.2 W/(m K).", "By the fitted force constants, the lowest optical mode at Γ is 34 cm⁻¹, moving the atoms mostly perpendicular to c, with 99% of its kinetic energy on Cs; and the lowest mode of the waves that double the cell, at Z, is 16 cm⁻¹, moving the atoms mostly perpendicular to c, with 64% of its kinetic energy on Cs and 35% on Pt. Under 40 cm⁻¹ the fit can be off by tens of cm⁻¹, and can hide a weak instability. A mode can be low because its atoms are heavy, so these shares needn't show which atom is held most loosely.", "At 600 K its phonons are strongly damped. Heat then also shifts their frequencies, which is left out, and can change the value by a third or more. The widths and the four-phonon share may be too high, and the conductivity too low, since the crystal has stiff bonds, with phonons up to 2066 cm⁻¹, and where such bonds swing, as in a molecular ion, this method can overstate four-phonon scattering. Hydrogen's zero-point motion is large, and its effect on the force constants is left out. In our test, r²SCAN gave LiH 1.5 times its measured conductivity, and NaH 3 times a pressed pellet's.", "A separate calculation of its harmonic spectrum, by frozen waves, found no imaginary mode at its own wavevectors."]}, "run_times": {"this_property": ["Drawing of randomly displaced supercells: 1 s on 4 vCPUs (Intel Xeon).", "r²SCAN single point, 74 runs: from 6 s (42 atoms, 2×2×2 k-mesh) to 24 s (70 atoms, 12 k-points) on 16 vCPUs (AMD EPYC), summing to 13 min.", "r²SCAN single point, 2 runs (42 atoms, 6 k-points): 21 to 22 s each on 4 vCPUs (AMD EPYC).", "r²SCAN DFPT permittivity and Born charges with their ground state (14 atoms, 36 k-points, further k-points of its own for the field's response): 16 s on 16 vCPUs (AMD EPYC).", "phono3py and FourPhonon, phonon Boltzmann transport with three-phonon scattering and randomly sampled four-phonon processes, after a fit of force constants to given forces (14 atoms, 567 three-phonon q-points): 2.5 min on 16 vCPUs (Intel Xeon).", "Together these used 4.4 vCPU-hours."]}}